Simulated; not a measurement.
{"material": "amorphous P₁₁Se₈₉", "nominal_atomic_percent": {"P": 11.0, "Se": 89.0}, "how_its_cells_were_made": "A learned potential (a NEP) cooled 6 melts of about 100 atoms (starting temperature 1200 K) at 0.7 K/ps, under 0.3 GPa, and another, PET-MAD, annealed them. VASP, in r²SCAN+rVV10 without spin, then relaxed each glass's atoms and volume at 0 K. The melts were cooled under a load, which was chosen to bring six trial glasses near their measured densities. So fast a quench leaves more disorder than a real glass has, and the composition may really crystallise or unmix.", "cell": "Number 1 of 6. One cell's values scatter about the glass's.", "atoms_in_the_cell": {"P": 12, "Se": 92}, "structure": {"method": "A learned potential's quench, last relaxed in r²SCAN+rVV10 by our DFT code.", "cubic_cell_side_angstrom": 14.652, "positions_angstrom": {"P": [[0.35, 9.71, 7.28], [0.18, 2.0, 5.09], [0.57, 0.68, 8.22], [4.82, 8.16, 1.89], [1.91, 12.2, 8.65], [3.11, 0.29, 12.84], [0.72, 5.26, 8.55], [3.29, 10.23, 14.16], [10.06, 9.12, 5.07], [5.26, 12.78, 8.3], [13.3, 11.04, 4.58], [6.4, 13.05, 4.88]], "Se": [[2.0, 7.11, 9.14], [11.1, 10.74, 3.84], [10.33, 9.57, 10.72], [9.07, 7.75, 0.24], [5.96, 6.32, 9.52], [8.04, 1.28, 4.33], [10.23, 1.62, 12.26], [12.65, 11.45, 12.35], [10.7, 5.0, 14.19], [13.88, 0.75, 12.94], [11.5, 4.7, 7.4], [13.21, 1.69, 8.04], [11.5, 11.45, 7.42], [8.27, 9.59, 9.71], [6.89, 9.14, 11.65], [9.51, 0.81, 9.23], [2.49, 12.9, 12.07], [2.91, 9.15, 2.65], [12.42, 12.97, 1.07], [6.36, 5.18, 1.95], [6.2, 4.42, 5.26], [0.93, 7.79, 12.92], [7.96, 9.34, 4.87], [13.01, 0.83, 5.84], [1.04, 9.91, 13.87], [4.88, 0.84, 11.48], [9.79, 14.4, 3.7], [7.15, 12.95, 0.81], [4.02, 14.45, 0.22], [12.24, 0.76, 11.25], [4.76, 11.45, 5.21], [14.55, 5.7, 6.45], [8.82, 14.55, 12.9], [0.56, 0.21, 3.64], [11.34, 1.58, 0.72], [0.88, 6.39, 0.18], [5.38, 2.61, 6.47], [4.38, 8.3, 14.18], [6.84, 2.96, 13.63], [7.43, 10.97, 14.3], [9.16, 14.18, 0.62], [10.68, 9.29, 7.35], [5.14, 6.41, 5.92], [5.36, 10.73, 7.36], [0.1, 13.41, 9.37], [8.48, 9.65, 1.37], [1.36, 1.95, 9.95], [9.32, 12.44, 7.11], [1.69, 6.05, 4.99], [6.67, 7.27, 7.46], [6.16, 2.85, 8.7], [11.81, 11.05, 14.53], [11.49, 1.24, 3.05], [6.88, 5.19, 14.29], [2.27, 8.37, 7.26], [14.49, 10.41, 2.7], [12.67, 7.74, 0.96], [10.3, 3.96, 5.51], [12.15, 5.57, 1.69], [3.3, 13.87, 7.87], [0.05, 12.42, 1.49], [8.51, 2.87, 8.72], [6.57, 14.06, 6.99], [2.37, 3.61, 8.67], [9.67, 3.29, 0.74], [9.81, 6.04, 8.52], [4.81, 14.28, 3.82], [13.71, 5.07, 9.81], [0.84, 1.27, 1.57], [9.14, 4.82, 12.0], [1.28, 11.61, 6.5], [14.09, 9.77, 9.15], [9.21, 5.84, 4.66], [1.28, 4.37, 3.22], [11.2, 8.05, 13.79], [3.54, 11.17, 1.59], [14.1, 3.04, 13.44], [6.38, 1.12, 2.72], [5.05, 8.24, 10.51], [1.34, 3.99, 12.36], [10.51, 6.27, 10.73], [6.04, 12.66, 10.26], [4.29, 11.38, 12.47], [13.79, 8.98, 5.46], [10.04, 14.64, 7.04], [2.55, 4.84, 14.19], [4.89, 3.08, 12.21], [4.15, 6.03, 2.21], [10.79, 11.93, 11.08], [3.13, 1.69, 1.31], [13.82, 3.58, 3.77], [10.89, 7.31, 3.88]]}}, "density": {"method": "The volume that VASP's r²SCAN+rVV10 gave after the learned potential's quench.", "known_error": "It was about 4% under the measured density in 32 chalcogenide glasses and films.", "g_per_cm3": 4.03}, "thermal_conductivity": {"method": "Calculated by the harmonic theory of Allen and Feldman, in r²SCAN+rVV10 without spin, by our plane-wave PAW DFT code. That relaxed the cell's atoms again at its volume, to 0.003 eV/Å, and found its force constants by perturbation theory, at 300 eV and Γ. They were interpolated to 4×4×4 wavevectors, with the long-ranged forces of the Born charges. A mode's diffusivity sums its couplings to the others by the heat flux, and we gave that sum's delta function a Gaussian's standard deviation of 0.35 meV, which is four spacings of the lower half of the modes. The modes have Bose–Einstein statistics, and the structure is frozen at every temperature. Anharmonicity, the long free paths of sound waves, any electrons' heat and a film's interfaces are left out.", "known_error": "It usually reads low, and it failed its check on changes. For about 35 chalcogenide glasses and films at room temperature, it gave a median of about 0.75 of the measured value, and 0.6 to 1.15 for eight in ten. Most bulk selenides read about 0.7, as did Ge₂Sb₂Te₅, the best-measured film, while one laboratory's films and two Te-rich glasses mostly read high. It followed the changes among bulk Ge–Ga–Se glasses, but among like tellurides it did worse than assuming none. Other temperatures are unchecked, and many such glasses soften or crystallise below 600 K.", "at_300_k_w_per_m_k": 0.144, "along_x_y_and_z_at_300_k_w_per_m_k": [0.124, 0.171, 0.137], "by_temperature_w_per_m_k": {"100 K": 0.133, "150 K": 0.14, "200 K": 0.142, "250 K": 0.143, "300 K": 0.144, "400 K": 0.145, "500 K": 0.145, "600 K": 0.145}}, "dielectric_response": {"method": "Perturbation theory in r²SCAN+rVV10 by our DFT code, on one shifted k-point, with the ions' part from the harmonic modes at Γ. One soft mode can dominate that part in a cell.", "known_error": "These weren't checked against measurements, and defect levels in a quenched cell's gap can inflate them. In 99 chalcogenide cells the electronic constant was a median 6% above that of a method in VASP, and the static one 9%. In this cell, the program warned that the k-points may be too few for this response.", "electronic_dielectric_constant": 7.74, "static_dielectric_constant": 10.5, "mean_born_charges_e": {"P": 1.52, "Se": -0.2}}, "run_times": ["r²SCAN+rVV10 relaxation, perturbation theory with a field and Allen–Feldman sums in our DFT code (104 atoms): 1,183 s on 16 vCPUs (AMD EPYC)."]}